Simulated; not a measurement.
{"material": "amorphous Sc₀.₉Al₀.₁O₁.₅ on GaAs", "family": "amorphous insulators on silicon, germanium and other cubic channels", "design": {"channel": "GaAs", "host": "Sc", "guest": "Al", "share": 0.1, "nitrogen": 0}, "what": "one periodic stack of amorphous Sc₀.₉Al₀.₁O₁.₅ and GaAs(001), with two interfaces", "formula": "Al5Ga48Sc49As40O93", "method": "A stack is periodic, with two abrupt interfaces on GaAs(001), and has no native oxide, interlayer, hydrogen or fixed charge. Both of the channel's faces end in Ga. The insulator has just enough extra anions to take the electrons of the faces' cut bonds. The insulator was melted and quenched between the faces by the learned potential PET-MAD, with every mass set to 25 u, under restraints that keep the channel whole, its back bonds free of anions, the anions apart and the film unpolarised. Then r²SCAN relaxed it for up to about eight steps at one k-point, with the channel's inner planes held, and lined up the two sides by the potentials at their atoms. The insulator's edges are medians over 6 cells of the glass alone, which PET-MAD quenched and r²SCAN relaxed. They are from PBE0 with 1/ε∞ of exact exchange, in one snapshot of PET-MAD's zero-point and 300 K vibrations. The channel's edges are HSE06's at r²SCAN's lattice, with the valence edge raised as spin–orbit coupling raises r²SCAN's. The code is our DFT code, but for the channel's lattice and spin–orbit shift and the glass's ε∞, which are VASP's.", "check_against_measurements": {"summary": "This method failed its check, against internal photoemission from one group on 12 channels and photoemission from seven groups on silicon. Between channels, a change in the insulator's conduction edge over the channel's valence edge was 0.68 eV off (root mean square), where 0.5 was allowed and predicting no change gives 0.70. A change of insulator was 0.69 eV off for electrons, against 0.64, and 0.87 for holes, against 0.92. Without silica, both were about twice as far off as predicting no change. Against internal photoemission, the conduction edges of insulators other than silica lay 0.5 eV too low on silicon, on average, and 0.5 eV too high on germanium. Barriers for holes were 0.7 eV too high on average, and Al₂O₃'s and HfO₂'s on silicon 0.9 to 2.3 eV too high. Nine of the alloy channels weren't compared, SiGe among them. The channel's gap, which the barrier for electrons subtracts, is unchecked, as are the density, the permittivity and the bonds.", "properties": {}}, "caveats": ["The potential feels no long-range field, and it sets where the ions near the interface end up, and so the interface's dipole. Melting eight pairs again in r²SCAN moved their mean barriers by up to 0.7 eV, and the standard errors leave that out.", "A stack has a gap if r²SCAN gives it over 0.3 eV at its one k-point. The others are averaged in, and the mean is unsound if they are the majority.", "By our own rule, a cell is partly crystallised if its cations' strongest Bragg peak is over half a perfect crystal's. Glassy ones have 0.15 to 0.4 of it, and some lie between.", "The hybrid's gaps of these glasses can miss those of real films by about 2 eV either way. Silica's is 9.9 eV against a measured 8.9 (Afanas'ev and Stesmans, 2000)."], "this_stack": {"electron_barrier_ev": 2.078, "hole_barrier_ev": 2.65, "r2scan_gap_at_one_k_point_ev": 1.746}, "mean_of_all_stacks": {"electron_barrier_ev": 2.293, "hole_barrier_ev": 2.436, "percent_with_a_gap": 90.0}, "partly_crystallised": false, "strongest_bragg_peak_of_the_cations": 0.285, "mean_atom_of_the_channel_faces": {"bonds_to_insulator_anions": 1.938, "bonds_to_insulator_cations": 0.062, "bonds_along_the_face": 0.0, "share_with_under_four_bonds": 0.062}, "largest_force_left_ev_angstrom": 0.096, "quench_ps": 13.8, "structure_from_learned_potential": {"lattice_angstrom": [[11.336, 0.0, 0.0], [0.0, 11.336, 0.0], [0.0, 0.0, 32.043]], "sites_fractional": [["Ga", 0.007, 0.0112, 0.4459], ["Ga", 0.2391, 0.2314, 0.44], ["Ga", 0.0019, 0.5101, 0.441], ["Ga", 0.2665, 0.7808, 0.4442], ["Ga", 0.4816, 0.0059, 0.447], ["Ga", 0.7896, 0.2797, 0.4457], ["Ga", 0.5235, 0.5222, 0.441], ["Ga", 0.736, 0.7407, 0.444], ["As", 0.1342, 0.3838, 0.3996], ["As", 0.3778, 0.1273, 0.3964], ["As", 0.1224, 0.8788, 0.3999], ["As", 0.3769, 0.6338, 0.4007], ["As", 0.6341, 0.3761, 0.4012], ["As", 0.8749, 0.1261, 0.4007], ["As", 0.6242, 0.8865, 0.4032], ["As", 0.877, 0.636, 0.3986], ["Ga", 0.0037, 0.2534, 0.3558], ["Ga", 0.2494, 0.0007, 0.3539], ["Ga", 0.0028, 0.7541, 0.3538], ["Ga", 0.2562, 0.506, 0.3546], ["Ga", 0.5059, 0.2547, 0.3547], ["Ga", 0.7494, 0.0025, 0.3556], ["Ga", 0.5033, 0.7565, 0.3558], ["Ga", 0.7533, 0.5021, 0.3547], ["As", 0.125, 0.125, 0.3096], ["As", 0.375, 0.375, 0.3096], ["As", 0.125, 0.625, 0.3096], ["As", 0.375, 0.875, 0.3096], ["As", 0.625, 0.125, 0.3096], ["As", 0.875, 0.375, 0.3096], ["As", 0.625, 0.625, 0.3096], ["As", 0.875, 0.875, 0.3096], ["Ga", 0.0, 0.0, 0.2653], ["Ga", 0.25, 0.25, 0.2653], ["Ga", 0.0, 0.5, 0.2653], ["Ga", 0.25, 0.75, 0.2653], ["Ga", 0.5, 0.0, 0.2653], ["Ga", 0.75, 0.25, 0.2653], ["Ga", 0.5, 0.5, 0.2653], ["Ga", 0.75, 0.75, 0.2653], ["As", 0.125, 0.375, 0.2211], ["As", 0.375, 0.125, 0.2211], ["As", 0.125, 0.875, 0.2211], ["As", 0.375, 0.625, 0.2211], ["As", 0.625, 0.375, 0.2211], ["As", 0.875, 0.125, 0.2211], ["As", 0.625, 0.875, 0.2211], ["As", 0.875, 0.625, 0.2211], ["Ga", 0.0, 0.25, 0.1769], ["Ga", 0.25, 0.0, 0.1769], ["Ga", 0.0, 0.75, 0.1769], ["Ga", 0.25, 0.5, 0.1769], ["Ga", 0.5, 0.25, 0.1769], ["Ga", 0.75, 0.0, 0.1769], ["Ga", 0.5, 0.75, 0.1769], ["Ga", 0.75, 0.5, 0.1769], ["As", 0.125, 0.125, 0.1327], ["As", 0.375, 0.375, 0.1327], ["As", 0.125, 0.625, 0.1327], ["As", 0.375, 0.875, 0.1327], ["As", 0.625, 0.125, 0.1327], ["As", 0.875, 0.375, 0.1327], ["As", 0.625, 0.625, 0.1327], ["As", 0.875, 0.875, 0.1327], ["Ga", 0.002, 0.0009, 0.0853], ["Ga", 0.2516, 0.2433, 0.0877], ["Ga", 0.0035, 0.4979, 0.0901], ["Ga", 0.2448, 0.7582, 0.086], ["Ga", 0.5016, 0.9923, 0.0875], ["Ga", 0.7513, 0.253, 0.0877], ["Ga", 0.5027, 0.5007, 0.0889], ["Ga", 0.7453, 0.7548, 0.0876], ["As", 0.1174, 0.3649, 0.0443], ["As", 0.3781, 0.1167, 0.0442], ["As", 0.1358, 0.8952, 0.0368], ["As", 0.3751, 0.6249, 0.0452], ["As", 0.633, 0.3872, 0.0443], ["As", 0.8745, 0.1297, 0.0392], ["As", 0.6135, 0.8616, 0.0368], ["As", 0.8885, 0.6371, 0.0488], ["Ga", 0.976, 0.2776, 0.9926], ["Ga", 0.2927, 0.9999, 0.9846], ["Ga", 0.0225, 0.7442, 0.0019], ["Ga", 0.2326, 0.5082, 0.0068], ["Ga", 0.512, 0.2439, 0.0064], ["Ga", 0.6978, 0.0419, 0.0087], ["Ga", 0.4525, 0.7505, 0.989], ["Ga", 0.7848, 0.5038, 0.0056], ["O", 0.4228, 0.2003, 0.8344], ["O", 0.4593, 0.5483, 0.6687], ["Sc", 0.2414, 0.2862, 0.7055], ["Sc", 0.1307, 0.5513, 0.6738], ["Sc", 0.6373, 0.4104, 0.5817], ["O", 0.6977, 0.8001, 0.6666], ["O", 0.5815, 0.255, 0.5546], ["Al", 0.7549, 0.6131, 0.7527], ["O", 0.5096, 0.3865, 0.7555], ["Sc", 0.3274, 0.0065, 0.6097], ["O", 0.3976, 0.3332, 0.9795], ["O", 0.3995, 0.179, 0.6071], ["O", 0.3201, 0.3622, 0.5633], ["Sc", 0.3545, 0.8597, 0.5291], ["O", 0.466, 0.7945, 0.7274], ["O", 0.6047, 0.3812, 0.9271], ["O", 0.1792, 0.9498, 0.6407], ["O", 0.6418, 0.1204, 0.8683], ["Sc", 0.5555, 0.4063, 0.6967], ["O", 0.6441, 0.0168, 0.6417], ["Al", 0.3121, 0.3077, 0.8475], ["O", 0.2488, 0.1068, 0.9435], ["Sc", 0.9315, 0.9407, 0.8521], ["O", 0.0569, 0.2848, 0.5406], ["Sc", 0.4273, 0.7454, 0.89], ["Sc", 0.6183, 0.8942, 0.5941], ["O", 0.6795, 0.5434, 0.793], ["O", 0.8954, 0.5554, 0.7402], ["O", 0.0607, 0.4624, 0.8088], ["O", 0.7236, 0.9572, 0.7273], ["O", 0.4029, 0.2997, 0.6808], ["O", 0.703, 0.7323, 0.5821], ["Sc", 0.5269, 0.9821, 0.8585], ["O", 0.9916, 0.7409, 0.9449], ["O", 0.3642, 0.8813, 0.8488], ["O", 0.8247, 0.8076, 0.8709], ["O", 0.1745, 0.1278, 0.6973], ["Sc", 0.3667, 0.6919, 0.6021], ["O", 0.5255, 0.0918, 0.4934], ["Sc", 0.1915, 0.8326, 0.8517], ["Sc", 0.9759, 0.4015, 0.755], ["Sc", 0.7679, 0.4342, 0.9215], ["O", 0.4483, 0.7036, 0.5397], ["Sc", 0.1377, 0.1414, 0.5182], ["O", 0.5885, 0.9026, 0.8078], ["O", 0.3809, 0.3395, 0.8975], ["Sc", 0.6705, 0.1309, 0.5258], ["Sc", 0.1444, 0.411, 0.5777], ["O", 0.9507, 0.9029, 0.632], ["Sc", 0.6231, 0.6518, 0.6478], ["O", 0.2819, 0.2356, 0.4951], ["O", 0.6362, 0.2402, 0.7015], ["Sc", 0.8708, 0.885, 0.7624], ["Sc", 0.3911, 0.3744, 0.6226], ["Sc", 0.846, 0.5051, 0.6791], ["O", 0.27, 0.9046, 0.7593], ["O", 0.7765, 0.7735, 0.4995], ["O", 0.8866, 0.2633, 0.7794], ["O", 0.4184, 0.017, 0.6691], ["O", 0.4844, 0.7749, 0.638], ["Sc", 0.0493, 0.0163, 0.6773], ["O", 0.0936, 0.954, 0.8816], ["O", 0.2212, 0.7125, 0.8048], ["Sc", 0.6452, 0.6557, 0.5279], ["O", 0.888, 0.3492, 0.7002], ["O", 0.1832, 0.6555, 0.7245], ["Sc", 0.5318, 0.1669, 0.6537], ["O", 0.205, 0.4111, 0.6395], ["O", 0.9751, 0.5988, 0.6487], ["Sc", 0.4864, 0.5058, 0.8], ["O", 0.2613, 0.8216, 0.5814], ["Sc", 0.914, 0.3913, 0.522], ["Sc", 0.2157, 0.5437, 0.7794], ["Sc", 0.8696, 0.6035, 0.5887], ["O", 0.2347, 0.677, 0.6463], ["Sc", 0.6737, 0.7508, 0.838], ["Sc", 0.4925, 0.2179, 0.7717], ["Sc", 0.7998, 0.1758, 0.8274], ["O", 0.4945, 0.6736, 0.8347], ["O", 0.6077, 0.1385, 0.9784], ["O", 0.494, 0.5174, 0.5838], ["Al", 0.7198, 0.4656, 0.8371], ["O", 0.8569, 0.3781, 0.975], ["O", 0.5723, 0.3414, 0.6333], ["Sc", 0.1305, 0.6175, 0.9283], ["O", 0.0035, 0.7374, 0.5603], ["Sc", 0.3262, 0.0419, 0.7252], ["Sc", 0.1299, 0.8053, 0.7563], ["Sc", 0.3668, 0.6709, 0.7004], ["Sc", 0.5539, 0.9046, 0.6908], ["O", 0.7376, 0.9815, 0.5554], ["Sc", 0.1057, 0.8066, 0.6168], ["O", 0.6693, 0.161, 0.782], ["O", 0.3755, 0.8732, 0.9635], ["O", 0.8978, 0.3957, 0.4592], ["O", 0.1354, 0.6299, 0.9915], ["O", 0.7542, 0.5125, 0.5426], ["Sc", 0.7989, 0.2077, 0.7232], ["O", 0.3855, 0.6053, 0.7606], ["O", 0.2128, 0.573, 0.5575], ["O", 0.5769, 0.8406, 0.8877], ["O", 0.0043, 0.8867, 0.7198], ["O", 0.3757, 0.8919, 0.4667], ["O", 0.2091, 0.7501, 0.4973], ["Sc", 0.4481, 0.4617, 0.9394], ["O", 0.7441, 0.5228, 0.6261], ["O", 0.9742, 0.473, 0.5749], ["Al", 0.6428, 0.0093, 0.7708], ["O", 0.6839, 0.5641, 0.7049], ["O", 0.7397, 0.5788, 0.8739], ["Sc", 0.8744, 0.8762, 0.5361], ["O", 0.9923, 0.5334, 0.8983], ["O", 0.143, 0.4255, 0.7279], ["O", 0.2467, 0.4757, 0.948], ["O", 0.4638, 0.459, 0.488], ["O", 0.3205, 0.4365, 0.8172], ["O", 0.5023, 0.0404, 0.7457], ["O", 0.6252, 0.6335, 0.4646], ["O", 0.0621, 0.2517, 0.945], ["O", 0.2671, 0.0586, 0.5497], ["Sc", 0.5473, 0.2634, 0.8793], ["O", 0.9349, 0.1242, 0.868], ["Sc", 0.8035, 0.9486, 0.6646], ["Sc", 0.0135, 0.3935, 0.8604], ["O", 0.3236, 0.2014, 0.7528], ["O", 0.8209, 0.0018, 0.8054], ["Sc", 0.0881, 0.123, 0.8985], ["O", 0.8888, 0.0929, 0.6871], ["O", 0.0211, 0.8554, 0.8058], ["O", 0.4677, 0.9452, 0.5706], ["O", 0.1163, 0.1282, 0.4564], ["O", 0.4655, 0.6435, 0.9438], ["Sc", 0.4019, 0.1973, 0.5409], ["Al", 0.1104, 0.6584, 0.5262], ["O", 0.5859, 0.3893, 0.8403], ["O", 0.7685, 0.7501, 0.7779], ["O", 0.7657, 0.5836, 0.9552], ["O", 0.2396, 0.7139, 0.8944], ["Sc", 0.8614, 0.6751, 0.9099], ["O", 0.0344, 0.5517, 0.4955], ["O", 0.8258, 0.3636, 0.8595], ["Sc", 0.251, 0.2872, 0.9412], ["Sc", 0.3994, 0.7833, 0.7884], ["Sc", 0.3793, 0.5161, 0.534], ["O", 0.7898, 0.2434, 0.503], ["O", 0.1695, 0.2733, 0.8705], ["O", 0.9782, 0.9795, 0.5023]]}, "structure_after_r2scan": {"lattice_angstrom": [[11.336, 0.0, 0.0], [0.0, 11.336, 0.0], [0.0, 0.0, 32.043]], "sites_fractional": [["Ga", 0.0029, 0.0046, 0.4458], ["Ga", 0.2335, 0.2256, 0.4396], ["Ga", 0.9984, 0.5051, 0.4405], ["Ga", 0.2658, 0.7749, 0.4444], ["Ga", 0.4767, 0.9996, 0.4476], ["Ga", 0.7851, 0.2761, 0.4442], ["Ga", 0.5202, 0.5152, 0.4408], ["Ga", 0.733, 0.7361, 0.4377], ["As", 0.1319, 0.3803, 0.3996], ["As", 0.3757, 0.1238, 0.3967], ["As", 0.1219, 0.8747, 0.3999], ["As", 0.3746, 0.6292, 0.4005], ["As", 0.6311, 0.3723, 0.4002], ["As", 0.8729, 0.1223, 0.4002], ["As", 0.6195, 0.8856, 0.4012], ["As", 0.8775, 0.6304, 0.3962], ["Ga", 0.0019, 0.2509, 0.3559], ["Ga", 0.2479, 0.9985, 0.3541], ["Ga", 0.0028, 0.7527, 0.3533], ["Ga", 0.2537, 0.5033, 0.3546], ["Ga", 0.5031, 0.2515, 0.3546], ["Ga", 0.7479, 0.0012, 0.3549], ["Ga", 0.5001, 0.7534, 0.3555], ["Ga", 0.7509, 0.4989, 0.3541], ["As", 0.125, 0.125, 0.3096], ["As", 0.375, 0.375, 0.3096], ["As", 0.125, 0.625, 0.3096], ["As", 0.375, 0.875, 0.3096], ["As", 0.625, 0.125, 0.3096], ["As", 0.875, 0.375, 0.3096], ["As", 0.625, 0.625, 0.3096], ["As", 0.875, 0.875, 0.3096], ["Ga", 0.0, 0.0, 0.2653], ["Ga", 0.25, 0.25, 0.2653], ["Ga", 0.0, 0.5, 0.2653], ["Ga", 0.25, 0.75, 0.2653], ["Ga", 0.5, 0.0, 0.2653], ["Ga", 0.75, 0.25, 0.2653], ["Ga", 0.5, 0.5, 0.2653], ["Ga", 0.75, 0.75, 0.2653], ["As", 0.125, 0.375, 0.2211], ["As", 0.375, 0.125, 0.2211], ["As", 0.125, 0.875, 0.2211], ["As", 0.375, 0.625, 0.2211], ["As", 0.625, 0.375, 0.2211], ["As", 0.875, 0.125, 0.2211], ["As", 0.625, 0.875, 0.2211], ["As", 0.875, 0.625, 0.2211], ["Ga", 0.0, 0.25, 0.1769], ["Ga", 0.25, 0.0, 0.1769], ["Ga", 0.0, 0.75, 0.1769], ["Ga", 0.25, 0.5, 0.1769], ["Ga", 0.5, 0.25, 0.1769], ["Ga", 0.75, 0.0, 0.1769], ["Ga", 0.5, 0.75, 0.1769], ["Ga", 0.75, 0.5, 0.1769], ["As", 0.125, 0.125, 0.1327], ["As", 0.375, 0.375, 0.1327], ["As", 0.125, 0.625, 0.1327], ["As", 0.375, 0.875, 0.1327], ["As", 0.625, 0.125, 0.1327], ["As", 0.875, 0.375, 0.1327], ["As", 0.625, 0.625, 0.1327], ["As", 0.875, 0.875, 0.1327], ["Ga", 0.0015, 0.9999, 0.0856], ["Ga", 0.2521, 0.2422, 0.0878], ["Ga", 0.0029, 0.4978, 0.0899], ["Ga", 0.2451, 0.7562, 0.0861], ["Ga", 0.5019, 0.9911, 0.0877], ["Ga", 0.7508, 0.2516, 0.0879], ["Ga", 0.5031, 0.4992, 0.0893], ["Ga", 0.7452, 0.7543, 0.0875], ["As", 0.1141, 0.3602, 0.0446], ["As", 0.3743, 0.1107, 0.0446], ["As", 0.1329, 0.8901, 0.0368], ["As", 0.373, 0.6197, 0.0455], ["As", 0.6291, 0.382, 0.0442], ["As", 0.8707, 0.1246, 0.0396], ["As", 0.6102, 0.8573, 0.0369], ["As", 0.8854, 0.6339, 0.0481], ["Ga", 0.9711, 0.271, 0.9937], ["Ga", 0.286, 0.9891, 0.9858], ["Ga", 0.0208, 0.7375, 0.0011], ["Ga", 0.2301, 0.5022, 0.0075], ["Ga", 0.5084, 0.237, 0.007], ["Ga", 0.6933, 0.0369, 0.0086], ["Ga", 0.4472, 0.7419, 0.9887], ["Ga", 0.7801, 0.4975, 0.0063], ["O", 0.4143, 0.1744, 0.8378], ["O", 0.4379, 0.5199, 0.6753], ["Sc", 0.2303, 0.261, 0.7116], ["Sc", 0.1135, 0.5311, 0.6738], ["Sc", 0.62, 0.4054, 0.5838], ["O", 0.6659, 0.7851, 0.6537], ["O", 0.5732, 0.2503, 0.5553], ["Al", 0.7433, 0.5922, 0.7553], ["O", 0.4919, 0.3568, 0.7592], ["Sc", 0.3166, 0.9907, 0.6084], ["O", 0.3893, 0.3221, 0.9805], ["O", 0.3917, 0.1648, 0.6068], ["O", 0.3123, 0.3507, 0.5627], ["Sc", 0.359, 0.8408, 0.5303], ["O", 0.4702, 0.7656, 0.73], ["O", 0.5953, 0.368, 0.9289], ["O", 0.1614, 0.9446, 0.6379], ["O", 0.6345, 0.1051, 0.8675], ["Sc", 0.5328, 0.3785, 0.7002], ["O", 0.6384, 0.0065, 0.6422], ["Al", 0.3038, 0.2847, 0.8496], ["O", 0.239, 0.0954, 0.945], ["Sc", 0.9274, 0.9237, 0.8552], ["O", 0.0499, 0.2757, 0.5386], ["Sc", 0.4183, 0.7303, 0.8906], ["Sc", 0.6301, 0.8863, 0.5923], ["O", 0.671, 0.5075, 0.7918], ["O", 0.8833, 0.5399, 0.7395], ["O", 0.0473, 0.4419, 0.8097], ["O", 0.7114, 0.9142, 0.7278], ["O", 0.385, 0.2745, 0.6822], ["O", 0.7355, 0.741, 0.5704], ["Sc", 0.5146, 0.9676, 0.8571], ["O", 0.9873, 0.7288, 0.9442], ["O", 0.3557, 0.8642, 0.8471], ["O", 0.8158, 0.7933, 0.8733], ["O", 0.1615, 0.105, 0.7008], ["Sc", 0.3403, 0.6702, 0.604], ["O", 0.519, 0.0836, 0.4947], ["Sc", 0.1831, 0.8155, 0.8519], ["Sc", 0.9592, 0.3837, 0.7559], ["Sc", 0.7593, 0.4194, 0.9233], ["O", 0.4526, 0.6877, 0.5397], ["Sc", 0.1311, 0.1289, 0.5172], ["O", 0.5789, 0.8812, 0.8082], ["O", 0.372, 0.3221, 0.8988], ["Sc", 0.6651, 0.1291, 0.5257], ["Sc", 0.1352, 0.4025, 0.5753], ["O", 0.9364, 0.8815, 0.6371], ["Sc", 0.5902, 0.621, 0.6538], ["O", 0.2764, 0.2251, 0.4945], ["O", 0.618, 0.2167, 0.7033], ["Sc", 0.8648, 0.8598, 0.7667], ["Sc", 0.3742, 0.3541, 0.6236], ["Sc", 0.8263, 0.4884, 0.6796], ["O", 0.2658, 0.8691, 0.7541], ["O", 0.7775, 0.7711, 0.4916], ["O", 0.8676, 0.2477, 0.7811], ["O", 0.4044, 0.9969, 0.6679], ["O", 0.4426, 0.7395, 0.6487], ["Sc", 0.0342, 0.9946, 0.6802], ["O", 0.0906, 0.9402, 0.8827], ["O", 0.2116, 0.6899, 0.8062], ["Sc", 0.6521, 0.6519, 0.5227], ["O", 0.8657, 0.3322, 0.7016], ["O", 0.1722, 0.6286, 0.7257], ["Sc", 0.5216, 0.1479, 0.6534], ["O", 0.1922, 0.4025, 0.6368], ["O", 0.9558, 0.5747, 0.6493], ["Sc", 0.4759, 0.4822, 0.8025], ["O", 0.2554, 0.8102, 0.5815], ["Sc", 0.9063, 0.3817, 0.521], ["Sc", 0.2042, 0.5209, 0.7814], ["Sc", 0.8575, 0.5961, 0.5892], ["O", 0.2041, 0.6646, 0.6454], ["Sc", 0.6668, 0.7352, 0.842], ["Sc", 0.4825, 0.1886, 0.7747], ["Sc", 0.7879, 0.1504, 0.8292], ["O", 0.4877, 0.6521, 0.8369], ["O", 0.6043, 0.1336, 0.9778], ["O", 0.4708, 0.5077, 0.5907], ["Al", 0.7104, 0.4449, 0.8388], ["O", 0.8509, 0.3698, 0.9763], ["O", 0.5591, 0.3281, 0.6355], ["Sc", 0.125, 0.6042, 0.929], ["O", 0.0013, 0.7301, 0.5598], ["Sc", 0.3136, 0.0176, 0.7248], ["Sc", 0.1208, 0.7777, 0.7578], ["Sc", 0.3525, 0.6544, 0.7028], ["Sc", 0.5306, 0.8761, 0.6869], ["O", 0.7354, 0.9805, 0.5532], ["Sc", 0.0933, 0.7969, 0.6159], ["O", 0.6609, 0.1262, 0.7807], ["O", 0.3708, 0.8649, 0.964], ["O", 0.8917, 0.3927, 0.4578], ["O", 0.1358, 0.6256, 0.9916], ["O", 0.7405, 0.505, 0.5431], ["Sc", 0.7817, 0.1893, 0.7262], ["O", 0.3755, 0.5837, 0.7633], ["O", 0.2098, 0.5658, 0.5573], ["O", 0.5651, 0.8291, 0.8881], ["O", 0.996, 0.8646, 0.7234], ["O", 0.3769, 0.8818, 0.4675], ["O", 0.2107, 0.739, 0.4973], ["Sc", 0.4381, 0.4495, 0.9405], ["O", 0.7222, 0.5197, 0.6261], ["O", 0.9653, 0.4675, 0.5724], ["Al", 0.6258, 0.9776, 0.7679], ["O", 0.6683, 0.5518, 0.707], ["O", 0.7321, 0.5639, 0.8733], ["Sc", 0.8641, 0.8613, 0.5341], ["O", 0.9864, 0.5186, 0.8989], ["O", 0.127, 0.4012, 0.7289], ["O", 0.2417, 0.4654, 0.9486], ["O", 0.469, 0.4549, 0.4897], ["O", 0.3098, 0.4122, 0.8186], ["O", 0.4882, 0.0138, 0.7445], ["O", 0.6258, 0.6281, 0.46], ["O", 0.0538, 0.2438, 0.9455], ["O", 0.2646, 0.0475, 0.5488], ["Sc", 0.5394, 0.2453, 0.8834], ["O", 0.926, 0.1062, 0.8705], ["Sc", 0.7874, 0.9276, 0.6681], ["Sc", 0.0034, 0.3751, 0.8625], ["O", 0.3132, 0.1725, 0.7565], ["O", 0.8228, 0.9819, 0.8073], ["Sc", 0.0813, 0.1077, 0.901], ["O", 0.8734, 0.07, 0.6919], ["O", 0.0165, 0.8326, 0.809], ["O", 0.4675, 0.9212, 0.5747], ["O", 0.1113, 0.123, 0.4549], ["O", 0.4578, 0.6316, 0.9442], ["Sc", 0.3939, 0.1872, 0.5404], ["Al", 0.1074, 0.6517, 0.5258], ["O", 0.5759, 0.3688, 0.8432], ["O", 0.7604, 0.7242, 0.7831], ["O", 0.7589, 0.5726, 0.9551], ["O", 0.2336, 0.6993, 0.8947], ["Sc", 0.857, 0.6579, 0.9105], ["O", 0.0324, 0.546, 0.4947], ["O", 0.8169, 0.3468, 0.8625], ["Sc", 0.242, 0.276, 0.9432], ["Sc", 0.3958, 0.7583, 0.7894], ["Sc", 0.3768, 0.507, 0.5348], ["O", 0.7828, 0.2397, 0.5014], ["O", 0.1605, 0.2541, 0.8715], ["O", 0.9774, 0.9724, 0.502]]}, "definitions": "The barrier for holes is the channel's valence edge less the insulator's, and that for electrons is the insulator's conduction edge less the channel's. By our own rule, the glass's valence edge passes over one filled level for every 20 anions, which in oxides usually puts it 0.2 to 0.7 eV under the highest, and with nitrogen can put it further. Its conduction edge passes over up to as many empty levels that are spread over fewer than ten atoms.", "run_times": ["r²SCAN and HSE06 on the channel's crystal in our DFT code (8 atoms): 46 s on 16 vCPUs (Intel Xeon).", "melt, quench and vibrations of the glass with PET-MAD, 6 runs (105 atoms): 1,690 to 1,758 s each on 4 vCPUs (AMD EPYC).", "r²SCAN relaxation of the glass in our DFT code, 6 runs (105 atoms): 90 to 302 s each on 16 vCPUs (AMD EPYC, Intel Xeon).", "levels of the glass in our DFT code, once with HSE06 and twice with dielectric-dependent PBE0, 6 runs (105 atoms): 228 to 776 s each on 16 vCPUs (AMD EPYC, Intel Xeon).", "melt and quench of the insulator on the channel with PET-MAD, 10 runs (235 atoms): 627 to 3,655 s each on 16 vCPUs (AMD EPYC, Intel Xeon).", "r²SCAN relaxation of the stack in our DFT code, 10 runs (235 atoms): 264 to 605 s each on 16 vCPUs (Intel Xeon)."]}